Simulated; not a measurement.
{"formula": "Sr3Cu2O4F2", "space_group": "I4/mmm", "property": "effective masses", "method": {"name": "r²SCAN without spin–orbit coupling or phonons, as the bare bands' conductivity masses, averaged over each edge's carriers at 300 K", "program": "The DFT code and BoltzTraP2 26.3.1", "known_error": "We have no test on magnets, whose masses depend strongly on the functional."}, "notes": ["A carrier's mass is the harmonic mean over directions.", "The distance to the next band is the least at one k-point, among the states within 0.1 eV of the edge.", "The moments are held in their order, which a real crystal may have lost at 300 K. Another order, even of nearly the same energy, can halve or double a heavy mass.", "Values are capped at 50 mₑ. A heavier mass is only rough, and the interpolation's noise can make it far too light.", "The remaining notes are on the crystal's structure and ground state.", "r²SCAN can choose the wrong magnetic order, or give one to a crystal that really has none."], "caution": "Some of these results are doubtful; see the notes after them.", "structure": {"cell": {"a": 3.87, "c": 20.22}, "sites": [["Sr", "2a", 0, 0, 0], ["Sr", "4e", 0, 0, 0.1688], ["Cu", "4e", 0, 0, 0.4161], ["O", "8g", 0, 0.5, 0.0864], ["F", "4e", 0, 0, 0.2911]], "relaxed_in": "r²SCAN", "starting_structure": "a calculated one from the Open Quantum Materials Database"}, "values": {"electron_mass_mₑ": 0.95, "electron_masses_by_direction_mₑ": {"in the ab plane": 0.63, "along c": "over 50"}, "electron_density_of_states_mass_mₑ": 3.1, "effective_density_of_conduction_states_at_300_K_per_cm3": 1.4e+20, "distance_to_the_next_conduction_band_of_its_spin_eV": 0.0, "hole_mass_mₑ": 0.5, "hole_masses_by_direction_mₑ": {"in the ab plane": 0.33, "along c": "over 50"}, "hole_density_of_states_mass_mₑ": 3.2, "effective_density_of_valence_states_at_300_K_per_cm3": 1.5e+20, "distance_to_the_next_valence_band_of_its_spin_eV": 0.0}, "ground_state": {"method": "r²SCAN", "program": "dft", "energy_above_hull_meV_per_atom": 31, "magnetic_order": "antiferromagnetic"}, "notes_on_the_results": {"notes": ["Electrons: 0.63 mₑ in the ab plane and 3500 along c, with a harmonic mean of 0.95. Their density-of-states mass, with all bands and valleys, is 3.10 mₑ. Two bands of one spin meet at the edge.", "Holes: 0.33 mₑ in the ab plane and over 9800 along c, with a harmonic mean of 0.50. Their density-of-states mass, with all bands and valleys, is 3.22 mₑ. Two bands of one spin meet at the edge.", "The gap of these bands, 0.38 eV, is well under HSE06's, 2.57, but HSE06 can overstate the gaps of such compounds, so either may be the nearer.", "The magnetic cell is twice as large as the crystal's primitive cell. That folds the bands, so the next band can be the same one, brought from another wavevector.", "The remaining notes are on the crystal's structure and ground state.", "Without a U, the gap in r²SCAN of a compound with moments on an open d shell can be several times too narrow."]}, "run_times": {"this_property": ["r²SCAN single point with band energies, 7 runs (22 atoms, 128 k-points, spin-polarised): from 14 s (bands at 2 k-points) to 83 s (bands at 254 k-points) on 16 vCPUs (AMD EPYC), summing to 6.1 min.", "BoltzTraP2, band interpolation and Boltzmann transport (22 atoms, 8 bands, 687 irreducible k-points): 16 s on 4 vCPUs (AMD EPYC).", "Together these used 98 vCPU-minutes."]}}